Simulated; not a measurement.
{"formula": "K2ScCrO4", "space_group": "P2/m", "property": "refractive index and optical absorption", "method": {"name": "r²SCAN+U by independent particles, moved to HSE06's gap, without excitons, local fields, phonons or spin–orbit coupling", "program": "dft", "known_error": "We have no test on magnets, and in our tests on 54 other crystals with direct gaps over 1.2 eV, it missed the refractive index measured below the gap by 3% on average."}, "notes": ["In a magnet one shift for all transitions is crude, and those within an ion's own shell, which colour many such crystals, are missing.", "The onsets share the error of HSE06's gap. In our tests on 44 magnetic insulators of 3d metals, HSE06 missed the measured gap, mostly an edge of absorption, by 0.7 eV on average, and was usually too wide.", "The remaining notes are on the crystal's structure and ground state.", "In our tests on oxides, the gap in r²SCAN with a U missed measured ones by 0.5 eV on average, and was about as often too wide as too narrow.", "r²SCAN+U can choose the wrong magnetic order, or give one to a crystal that really has none."], "values": {"refractive_index_at_long_wavelengths": 1.89, "electronic_permittivity": 3.59, "refractive_index_at_589_nm": 1.93, "refractive_index_at_589_nm_by_polarisation": {"perpendicular to the ab plane": 1.86, "along a": 1.96, "along b": 1.97}, "birefringence_at_long_wavelengths": 0.101, "birefringence_at_589_nm": 0.112, "abbe_number": 38, "onset_of_direct_absorption_at_1_per_μm_eV": 5.04, "onset_above_band_gap_eV": 0.42, "onset_of_direct_absorption_at_10_per_μm_eV": 5.38, "direct_absorption_at_589_nm_per_μm": 0, "efficiency_of_an_ideal_solar_cell_0.5_μm_thick_by_direct_absorption_percent": 0.0}, "structure": {"cell": {"a": 5.404, "b": 3.141, "c": 6.313, "beta": 106.78}, "sites": [["K", "1a", 0, 0, 0], ["K", "1e", 0.5, 0.5, 0], ["Sc", "1f", 0, 0.5, 0.5], ["Cr", "1g", 0.5, 0, 0.5], ["O", "2m", 0.2342, 0, 0.677], ["O", "2n", 0.2851, 0.5, 0.3267]], "relaxed_in": "r²SCAN+U (U = 1 eV on Cr)", "starting_structure": "a calculated one from the Alexandria database"}, "ground_state": {"method": "r²SCAN+U", "program": "dft", "energy_above_hull_meV_per_atom": 23, "magnetic_order": "antiferromagnetic"}, "notes_on_the_results": {"notes": ["Every transition is moved up by 1.52 eV, which makes the least direct gap 4.70 eV, as in HSE06. The band gap in HSE06 is 4.61 eV, and without phonons nothing is absorbed between the two.", "The transition across r²SCAN+U's least direct gap is forbidden or nearly so: its Kane energy 2|p|²/m is under 0.01 eV. The first transition at that point whose mean Kane energy is 1 eV or more lies 2.33 eV higher.", "Direct absorption that is under 1 per μm, but can still matter in a thick piece, begins at the least direct gap of 4.70 eV.", "Some polarisation reaches 1 per μm at 5.00 eV, and at 5.24 eV all of them do, a spread of 0.24 eV. The first polarisation lies at 41° from a and the last along b, 90° apart.", "Up to 12 eV, the mean ε₂, smoothed by 0.1 eV, has peaks of 0.88 at 5.5 eV, 4.6 at 7.4 eV, 4.1 at 8.8 eV and 4.8 at 10.6 eV."]}, "run_times": {"this_property": ["HSE06 single point with band energies (16 atoms, 30 k-points, bands at 8 k-points, spin-polarised): 25 s on 16 vCPUs (AMD EPYC).", "r²SCAN+U single point with independent-particle optics (16 atoms, 192 k-points, 96-point k-mesh for the optics, 133 bands, k·p interpolation between the k-points, spin-polarised): 24 s on 16 vCPUs (AMD EPYC).", "r²SCAN+U single point with independent-particle optics (16 atoms, 192 k-points, 1 k-point for the optics, 45 empty bands, spin-polarised): 11 s on 16 vCPUs (AMD EPYC).", "Together these used 16 vCPU-minutes."]}}